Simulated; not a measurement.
{"formula": "La2Fe2Sn2C", "space_group": "C2/m", "property": "altermagnetism and spin splitting", "method": {"name": "r²SCAN", "program": "dft", "known_error": "Its classing of a given order agreed with a second analysis for all 137 antiferromagnets in our tests, so it is as sure as the calculated order and structure."}, "notes": ["In the calculated order, spins are opposed in half of the Fe–Fe pairs at 3.51 Å and in all at 3.62 Å. The real crystal's pattern can be another.", "The values leave out spin–orbit coupling.", "The remaining notes are on the crystal's structure and ground state.", "r²SCAN puts the magnetic metals Cr, Fe and Co too low in energy beside many of their compounds, so one that has been made can seem unstable, most of all where that element is among its competing phases.", "r²SCAN can give a metal moments that are too large, or that the real one lacks, and can choose the wrong order."], "caution": "The crystal's structure or ground state is in some doubt; see the notes after the results.", "values": {"is_altermagnet": false, "largest_spin_moment_within_a_sphere_μB": 2.2}, "structure": {"cell": {"a": 11.735, "b": 4.377, "c": 7.588, "beta": 128.97}, "sites": [["La", "4i", 0.4474, 0, 0.1744], ["Fe", "4i", 0.1816, 0, 0.2726], ["Sn", "4i", 0.1681, 0, 0.6138], ["C", "2a", 0, 0, 0]], "relaxed_in": "r²SCAN", "starting_structure": "a calculated one from the Alexandria database"}, "ground_state": {"method": "r²SCAN", "program": "dft", "energy_above_hull_meV_per_atom": 102, "magnetic_order": "antiferromagnetic"}, "notes_on_the_results": {"notes": ["It isn't an altermagnet, since a translation takes one spin's atoms to the other's, which makes the two spins' bands the same at every k-point. None of the orders that were searched is one.", "The remaining notes are on the crystal's structure and ground state.", "In its magnetic order, a distortion strains the crystal by up to 0.5% and shifts atoms by up to 0.02 Å, which is averaged out in the structure that is given."]}}